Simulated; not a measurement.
{"formula": "CoAm2(SO4)2(TeO3)2", "space_group": "P-1", "property": "relaxed structure and formation energy", "method": {"name": "r²SCAN+U (U = 2.3 eV on Co)", "program": "dft", "known_error": "On oxides and halides with a U in our tests, it missed measured formation enthalpies by 0.03 eV per atom and volumes by 1% on average."}, "notes": ["DFT took every step of the relaxation. No distortion of lower symmetry was looked for, except any that an order of spins or orbitals brings, so the crystal may be unstable against one.", "The values with spin–orbit coupling rest on a further run, with no atom moved and the spins started along c. All the others leave it out. With Pa to Cm we haven't tested the coupling's effect on the formation energy against measurement, and it can differ much between functionals and between programs.", "The hull is built from a list of measured and predicted phases of these elements, in the same method. Most of those were relaxed by a learned potential and then loosely by DFT, which in a few left the potential's cell as it was.", "The energies of the metals with a U, and of O₂, F₂ and Cl₂, each have a shift that is fitted to measured formation enthalpies.", "The density takes Am's mass number as 243.", "A label such as O1 counts that element's sites, in the structure's order.", "Our list of phases has no other structure of this formula, so none was compared.", "Nearly all the compounds of Am from which the hull is built are copies of like elements' compounds, so a missing competing phase is likelier than usual.", "A partly filled 5f shell has several states in r²SCAN, and a calculation can end in one that is up to 0.1 eV per atom above the lowest, with another gap and another ranking of the magnetic orders. In our tests against measurement, r²SCAN bound trivalent americium too weakly, by about 0.8 eV for each Am atom, and tetravalent by 0.4. So it can make americium divalent where it really isn't.", "The moments on americium are the spins alone, without the orbital moment. In trivalent americium, the usual kind, the orbital moment cancels the spin, so americium may really have no moment.", "Americium has no stable isotope, so this crystal is radioactive.", "Its two gaps alone don't show whether spin–orbit coupling has inverted the bands.", "With spin–orbit coupling a gap in r²SCAN+U is usually too narrow, unless the bands are inverted, so it needn't be nearer the real one than the gap without.", "r²SCAN+U can choose the wrong magnetic order, or give one to a crystal that really has none."], "caution": "Some of these results are doubtful; see the notes after them.", "values": {"formation_energy_eV_per_atom": -1.978, "energy_above_hull_meV_per_atom": 0, "band_gap_eV": 0.65, "gap_is_direct": false, "least_direct_gap_eV": 0.68, "density_g_per_cm3": 5.97, "volume_Å3_per_atom": 14.42, "magnetic_order": "ferrimagnetic", "kind_of_order_is_decided_in_this_method": false, "net_moment_μB_per_formula_unit": 9.0, "formation_energy_with_spin_orbit_eV_per_atom": -1.983, "band_gap_with_spin_orbit_eV": 0.41, "dimensions_of_bonding": 3, "is_polar": false, "nearest_neighbours_Å": {"S–O": 1.47, "Te–O": 1.88, "Co–O": 2.07, "Am–O": 2.35}, "neighbours": {"Co": "6 O (2 at 2.07, 2 at 2.10 and 2 at 2.11 Å) [CoO₆ octahedron, angles 86 to 94°]", "Am": "8 O at 2.35 to 2.64 Å", "Te": "3 O (1 at 1.88, 1 at 1.89 and 1 at 1.90 Å) [TeO₃ trigonal pyramid]", "S": "4 O (2 at 1.47, 1 at 1.48 and 1 at 1.50 Å)", "O1 and O7": "1 S at 1.47 to 1.48 Å and 1 Am at 2.44 to 2.46 Å", "O2": "1 S at 1.47 Å and 1 Co at 2.11 Å (S–O–Co 137°)", "O3": "1 S at 1.50 Å and 2 Am at 2.51 and 2.64 Å", "O4 and O6": "1 Te at 1.88 to 1.90 Å, 1 Co at 2.07 to 2.10 Å and 1 Am at 2.35 to 2.55 Å", "O5": "1 Te at 1.89 Å and 2 Am at 2.40 and 2.44 Å"}, "shortest_distances_of_other_pairs_Å": {"Co–Am": 3.48, "Am–Am": 3.94}, "lowest_mixture_of_other_formulas": [{"formula": "Am2(SO4)3", "space_group": "C2/c", "share_of_atoms": 0.455, "formation_energy_eV_per_atom": -2.231, "structure_is_by_analogy": true}, {"formula": "Co2Te3O8", "space_group": "C2/c", "share_of_atoms": 0.309, "formation_energy_eV_per_atom": -1.256, "structure_is_from": "the Materials Project"}, {"formula": "Am2O2(SO4)", "space_group": "C2/c", "share_of_atoms": 0.134, "formation_energy_eV_per_atom": -2.698, "structure_is_by_analogy": true}, {"formula": "Am2Te4O11", "space_group": "C2/c", "share_of_atoms": 0.101, "formation_energy_eV_per_atom": -1.886, "structure_is_by_analogy": true}], "energy_above_that_mixture_meV_per_atom": -22}, "structure": {"cell": {"a": 5.361, "b": 8.034, "c": 8.209, "alpha": 63.97, "beta": 72.89, "gamma": 86.17}, "sites": [["Co", "1a", 0, 0, 0], ["Am", "2i", 0.0868, 0.2523, 0.5152], ["Te", "2i", 0.4824, 0.733, 0.1574], ["S", "2i", 0.2259, 0.7549, 0.7543], ["O", "2i", 0.0791, 0.6009, 0.7616], ["O", "2i", 0.1191, 0.7794, 0.9286], ["O", "2i", 0.1925, 0.9236, 0.5857], ["O", "2i", 0.2536, 0.922, 0.1636], ["O", "2i", 0.2597, 0.5654, 0.3934], ["O", "2i", 0.278, 0.1894, 0.7576], ["O", "2i", 0.5041, 0.7188, 0.7296]], "relaxed_in": "r²SCAN+U (U = 2.3 eV on Co)", "before_relaxation": {"source": "a guess, made by putting other elements into another crystal's structure, with its cell estimated from like compounds, by learned potentials and a fit to DFT's volumes", "space_group": "P-1", "cell": {"a": 5.362, "b": 8.001, "c": 8.282, "alpha": 64.44, "beta": 72.64, "gamma": 86.33}, "sites": [["Co", "1a", 0, 0, 0], ["Am", "2i", 0.0934, 0.2509, 0.516], ["Te", "2i", 0.4783, 0.7348, 0.1555], ["S", "2i", 0.2189, 0.7526, 0.7541], ["O", "2i", 0.0737, 0.5973, 0.7629], ["O", "2i", 0.1194, 0.7784, 0.926], ["O", "2i", 0.1785, 0.92, 0.5893], ["O", "2i", 0.2483, 0.9239, 0.1614], ["O", "2i", 0.2523, 0.5686, 0.3901], ["O", "2i", 0.2809, 0.1888, 0.7593], ["O", "2i", 0.4989, 0.721, 0.7219]]}}, "notes_on_the_results": {"notes": ["Through its 6 O, Co shares edges with 2 Am, and corners with 4 Te and 2 S. Through its 8 O, Am shares edges with 1 Co, 2 Am, 1 Te and 1 S, and corners with 2 Te and 2 S. Through its 3 O, Te shares an edge with 1 Am, and corners with 2 Co and 2 Am. Through its 4 O, S shares an edge with 1 Am, and corners with 1 Co and 2 Am.", "The formation energy is relative to Co's fitted energy, distorted double hcp Am (antiferromagnetic in r²SCAN, unlike the real metal), trigonal Te, orthorhombic S₈ and O₂'s fitted energy.", "The relaxed crystal is itself among the listed phases, one built by analogy with a form of Nd₂CoTe₂S₂O₁₄.", "The magnetic order is undecided, since the lowest states are too close to rank with confidence.", "The gap depends on the order: in r²SCAN+U and on the same k-points, another state, with opposed spins and no net moment, has a gap that is 0.09 eV wider.", "Occupations of the d shells' natural orbitals, out of 1 for each spin, with U = 2.3 eV on Co: Co, majority 1.00 × 3, 0.99 × 2 and minority 0.99 × 2, 0.13, 0.09, 0.04.", "The electrons with a U may settle in several states, and this is the lowest that a search found in this cell.", "The band gap is indirect, from Γ to the zone-boundary point k = (0.5, 0, 0). Both edges of the gap belong to the majority spin. The least direct gap within one spin lies at a point near k = (0.15, 0.3, −0.24). r²SCAN puts the filled 5f levels of americium too high and the empty ones too low, so the real gap may be much wider than r²SCAN's, as it was by 1.5 to 2 eV in our tests of three dioxides. Here k is in the reciprocal axes of the conventional cell."]}, "run_times": {"relaxation_and_ground_state": ["r²SCAN+U single point, 32 runs (spin-polarised): from 16 s (21 atoms, 24 k-points, light settings) to 6.0 min (21 atoms, 192 k-points) on 16 vCPUs (Intel Xeon), summing to 44 min.", "r²SCAN+U search for the lowest filling of the orbitals, 3 runs (21 atoms, 12 k-points, spin-polarised, light settings): 62 s to 3.8 min each on 4 vCPUs (Intel Xeon), summing to 7.9 min.", "r²SCAN+U relaxation, 2 runs (21 atoms, spin-polarised): 6.1 min (72 k-points, 10 steps) and 11 min (80 k-points, 14 steps) on 16 vCPUs (Intel Xeon).", "r²SCAN+U single point with band energies, 3 runs (21 atoms, spin-polarised): from 44 s (45 k-points, bands at 18 k-points) to 5.1 min (144 k-points, bands at 44 k-points) on 16 vCPUs (Intel Xeon), summing to 10 min.", "r²SCAN+U+SOC single point with band energies, 2 runs (21 atoms, 45 k-points): 6.2 min (bands at 18 k-points) and 27 min (with a search for the band edges over many further k-points) on 16 vCPUs (Intel Xeon).", "Together these used 28 vCPU-hours."]}}